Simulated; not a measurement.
{"subject": "diamond with Ga on 3.12% of the C sites (5.5×10²¹ cm⁻³)", "series": ["Dopants on 3.12% of the C sites of diamond (5.5×10²¹ cm⁻³)", "Ga in diamond"], "host": {"name": "diamond", "space_group": "Fd-3m", "conventional_vectors_ang": {"a": [3.56, 0.0, 0.0], "b": [0.0, 3.56, 0.0], "c": [0.0, 0.0, 3.56]}, "about": "Its lattice was relaxed beforehand in our DFT code, with r²SCAN.", "conduction_edge_at": "0.73 of the way from Γ to X", "valence_edge_at": "Γ"}, "cell": {"about": "One neutral dopant in a periodic cell with the undoped lattice, so the dopants form an ordered array, all of them substitutional, with no pairs, clusters or compensating defects. It doesn't show whether so much can be dissolved, or how much of it would be active in a real sample. In particular, one neutral dopant can't form a negative DX centre by taking another's electron.", "formula": "C31Ga", "nearest_dopants_apart_ang": 6.2, "vectors_ang": [[-3.56, 3.56, 3.56], [3.56, -3.56, 3.56], [3.56, 3.56, -3.56]]}, "structure": {"method": "r²SCAN in VASP 6.6.1 (our patched build), on a k-mesh of 4×4×4, shifted off Γ, with our own optimiser. PBEsol first relaxed 6 starts with no symmetry in a cell of 64 atoms: the dopant on its site, with its neighbours moved out or in, with a bond broken in either of two ways, and shaken. r²SCAN then relaxed the lowest few there, each with the symmetry that it nearly had, and the best once more with no symmetry and a bond stretched. The lowest, and up to three others that might be lower at this concentration, were then relaxed in this cell. A form with less symmetry is taken only if it's lower by about 0.03 eV. In r²SCAN, a dopant whose valence differs from the replaced atom's began with a moment, and unless one is given lost it, or was lower without it. A hybrid's own relaxation, which wasn't run, might trap a carrier that this leaves free.", "site": "C site, beside 4 C", "point_group": "-43m", "keeps_the_site's_symmetry": true, "dopant's_move_ang": 0.0, "bonds_ang": ["C 1.786", "C 1.786", "C 1.786", "C 1.786"], "the_replaced_atom's_bonds_ang": ["C 1.541", "C 1.541", "C 1.541", "C 1.541"], "atoms_near_the_dopant_ang": ["Ga 0.000 0.000 0.000", "C -1.031 -1.031 -1.031", "C 1.031 1.031 -1.031", "C 1.031 -1.031 1.031", "C -1.031 1.031 1.031", "C 0.023 -1.808 1.808", "C 0.023 1.808 -1.808", "C -1.808 0.023 1.808", "C 1.808 1.808 -0.023", "C 1.808 -0.023 1.808", "C -1.808 1.808 0.023", "C -0.023 1.808 1.808", "C -0.023 -1.808 -1.808", "C 1.808 0.023 -1.808", "C 1.808 -1.808 0.023", "C -1.808 -0.023 -1.808", "C -1.808 -1.808 -0.023", "C -0.867 -2.675 0.867", "C 2.675 -0.867 -0.867", "C -0.867 0.867 -2.675", "C -2.675 -0.867 0.867", "C -2.675 0.867 -0.867", "C -0.867 2.675 -0.867", "C -0.867 -0.867 2.675", "C 2.675 0.867 0.867", "C 0.867 -0.867 -2.675", "C 0.867 -2.675 -0.867", "C 0.867 2.675 0.867", "C 0.867 0.867 2.675"]}, "lattice_strain": {"method": "r²SCAN in VASP 6.6.1 (our patched build): the doped cell's stress, less the undoped cell's and corrected for the plane waves' cutoff and the forces left on its atoms, over the host's stiffness. This is the strain that would free the cell, to first order, averaged over the dopant's orientations. It includes the free carriers' own effect. The bands below are at the undoped lattice, and the gap's further change is the undoped host's under this strain, in r²SCAN.", "known_error": "Against measured lattices, for 17 dopants in Si, Ge, diamond, GaAs, GaSb and two oxides, the median error in the strain over the dopants' density was 0.25 Å³, or 9%, with every sign right, which passed our check. In those oxides, Nb's in SrTiO₃ was 1% too large, and Sn's in In₂O₃ 37% too small. It has no layered host.", "mean_linear_strain_percent": 2.008, "linear_strain_over_the_dopants'_density_ang3": 3.62, "gap's_further_change_eV": -0.139}, "bands": {"method": "Each method is a self-consistent run in VASP 6.6.1 (our patched build) on the structure above, with a Gaussian smearing of 0.08 eV and no spin–orbit coupling. Our own script unfolds its orbitals by projecting them on the host's Bloch states. A doped cell's band edge is where most of the weight of the host's edge state has gone, so the dopant's own states may lie in the gap beyond it. Where the dopant splits degenerate states, an edge or valley is the mean of those that fold onto one k-point of the cell. Changes are from the same cell with no dopant, and an edge's own shift is against the mean potential at the cores of the host's atoms beyond the dopant's neighbours. A share on an atom is that of the weight within all the atoms' spheres. Carriers count as free where over half of their orbital (or 35%, if that gives a whole number of them) lies on the host's few states nearest the edge, or nearly all on its nearest dozen, and the edge itself holds some. Two filled orbitals that share one such state evenly count as one. The plane waves reach 430 eV, with the PAW files C_GW and Ga_d_GW. Levels are from the doped cell's valence edge, and their ranges are over the k-points that were run. The dopant's own are the states with over a quarter of their weight on it, within the energies that were looked at. For these levels, an edge that isn't well defined is taken as the undoped cell's, aligned by the potential at the cores, or, in a cell with no free carriers or partly filled band, as its lowest empty level, if that is higher.", "known_error": "Which of a dopant's carriers are bound, and its own levels, weren't checked against measurements, and one dopant in a cell can't be a mixture of charge states. Mo on 6.25% of In₂O₃'s In sites has no free electrons here in HSE06, though measured Mo-doped films have 2 to 5×10²⁰ cm⁻³. In our tests on F in ZnO and Al in Si, a cutoff of 620 eV with finer grids moved the meta-GGAs' change of gap, Fermi level and mass by at most 1%. For Al in 54 atoms of Si, a finer k-mesh moved HSE06's by 3%, 1% and under 1%. The array's shape matters. For 147 dopants in two shapes of cell, scaled to one concentration, r²SCAN's change of gap differed by a median of 0.012 eV (28% of it), and for one in ten by over 0.04 eV, or more than its own size.", "HSE06, a screened hybrid": {"k_mesh": "3×3×3, through Γ", "spin": "It was run without spin.", "outcome": "The dopant mixes so strongly with the host's valence band that its holes are neither clearly free nor clearly bound, so they are given no number, Fermi level or mass.", "undoped_gap_eV": 5.296, "conduction_edge": {"shift_eV": 0.232, "weight_kept_percent": 89, "on_the_dopant_percent": 6.4}, "valence_edge": {"note": "It isn't well defined, since the dopant spreads its weight over levels that lie well apart.", "split_between": [{"shift_eV": -1.507, "weight_percent": 30}, {"shift_eV": 1.133, "weight_percent": 63}]}, "impurity_bands_in_the_gap": [{"range_at_its_few_k_points_eV": [-0.25, 1.13], "on_the_dopant_percent": 21, "on_its_neighbours_percent": 33, "can_hold_electrons": 2}], "dopant's_own_levels": [{"shell": "p", "range_at_its_few_k_points_eV": [-0.55, -0.03], "on_the_dopant_percent": 26}], "energies_looked_at_eV": [-1.5, 9.0], "notes": ["Its k-mesh is too coarse to give a wide band's mean level or filling, and may part one such band into several entries."]}, "r²SCAN, a meta-GGA": {"k_mesh": "6×6×6, shifted off Γ", "spin": "It was started with a moment, and lost it.", "outcome": "The dopant mixes so strongly with the host's valence band that its holes are neither clearly free nor clearly bound, so they are given no number, Fermi level or mass.", "undoped_gap_eV": 4.331, "conduction_edge": {"shift_eV": 0.231, "weight_kept_percent": 88, "on_the_dopant_percent": 5.9}, "valence_edge": {"note": "It isn't well defined, since the dopant spreads its weight over levels that lie well apart.", "split_between": [{"shift_eV": -1.488, "weight_percent": 29}, {"shift_eV": 0.94, "weight_percent": 64}]}, "impurity_bands_in_the_gap": [{"mean_eV": 0.26, "range_eV": [-0.37, 0.94], "filled_percent": 59, "on_the_dopant_percent": 21, "on_its_neighbours_percent": 33, "can_hold_electrons": 2}], "dopant's_own_levels": [{"shell": "p", "lies": "in the valence band", "mean_eV": -0.49, "range_eV": [-0.76, -0.13], "filled_percent": 100, "on_the_dopant_percent": 28}], "energies_looked_at_eV": [-2.0, 8.1]}, "TASK, a meta-GGA made for band gaps": {"k_mesh": "6×6×6, shifted off Γ", "spin": "It was started with a moment, and lost it.", "outcome": "The dopant mixes so strongly with the host's valence band that its holes are neither clearly free nor clearly bound, so they are given no number, Fermi level or mass.", "undoped_gap_eV": 4.302, "conduction_edge": {"shift_eV": 0.255, "weight_kept_percent": 86, "on_the_dopant_percent": 5.5}, "valence_edge": {"note": "It isn't well defined, since the dopant spreads its weight over levels that lie well apart.", "split_between": [{"shift_eV": -1.667, "weight_percent": 26}, {"shift_eV": 0.945, "weight_percent": 67}]}, "impurity_bands_in_the_gap": [{"mean_eV": 0.17, "range_eV": [-0.55, 0.95], "filled_percent": 59, "on_the_dopant_percent": 20, "on_its_neighbours_percent": 32, "can_hold_electrons": 2}], "dopant's_own_levels": [{"shell": "p", "lies": "in the valence band", "mean_eV": -0.71, "range_eV": [-0.97, -0.53], "filled_percent": 100, "on_the_dopant_percent": 27}], "energies_looked_at_eV": [-1.7, 8.1]}, "LAK, a meta-GGA made for gaps and bonding": {"k_mesh": "6×6×6, shifted off Γ", "spin": "It was started with a moment, and lost it.", "outcome": "The dopant mixes so strongly with the host's valence band that its holes are neither clearly free nor clearly bound, so they are given no number, Fermi level or mass.", "undoped_gap_eV": 4.751, "conduction_edge": {"shift_eV": 0.228, "weight_kept_percent": 86, "on_the_dopant_percent": 5.5}, "valence_edge": {"note": "It isn't well defined, since the dopant spreads its weight over levels that lie well apart.", "split_between": [{"shift_eV": -1.483, "weight_percent": 30}, {"shift_eV": 1.011, "weight_percent": 63}]}, "impurity_bands_in_the_gap": [{"mean_eV": 0.34, "range_eV": [-0.29, 1.01], "filled_percent": 59, "on_the_dopant_percent": 21, "on_its_neighbours_percent": 33, "can_hold_electrons": 2}], "dopant's_own_levels": [{"shell": "p", "lies": "in the valence band", "mean_eV": -0.4, "range_eV": [-0.66, -0.04], "filled_percent": 100, "on_the_dopant_percent": 28}], "energies_looked_at_eV": [-2.0, 8.5]}}, "run_times": ["PBEsol relaxation of a doped cell in VASP, 6 runs (64 atoms): 125 to 336 s each on 8 vCPUs (AMD EPYC).", "r²SCAN relaxation of a doped cell in VASP, 3 runs (32 to 64 atoms): 137 to 592 s each on 8 vCPUs (AMD EPYC, Intel Xeon).", "r²SCAN relaxation of a doped cell in VASP (64 atoms): 1,365 s on 32 vCPUs (AMD EPYC).", "r²SCAN bands of the doped cell in VASP, 2 runs (32 atoms): 220 to 276 s each on 8 vCPUs (AMD EPYC).", "r²SCAN stress of the doped cell in VASP (32 atoms): 256 s on 8 vCPUs (Intel Xeon).", "r²SCAN stress of the undoped cell in VASP (32 atoms): 133 s on 8 vCPUs (AMD EPYC).", "r²SCAN bands of the undoped cell in VASP (32 atoms): 124 s on 8 vCPUs (AMD EPYC).", "r²SCAN bands of the undoped cell with carriers in a uniform background in VASP (32 atoms): 176 s on 8 vCPUs (AMD EPYC).", "TASK bands of the doped cell in VASP (32 atoms): 356 s on 8 vCPUs (Intel Xeon).", "TASK bands of the undoped cell in VASP (32 atoms): 126 s on 8 vCPUs (AMD EPYC).", "TASK bands of the undoped cell with carriers in a uniform background in VASP (32 atoms): 174 s on 8 vCPUs (AMD EPYC).", "LAK bands of the doped cell in VASP (32 atoms): 259 s on 8 vCPUs (AMD EPYC).", "LAK bands of the undoped cell in VASP (32 atoms): 132 s on 8 vCPUs (AMD EPYC).", "LAK bands of the undoped cell with carriers in a uniform background in VASP (32 atoms): 131 s on 8 vCPUs (AMD EPYC).", "HSE06 bands of the doped cell in VASP (32 atoms): 1,248 s on 16 vCPUs (AMD EPYC).", "HSE06 bands of the undoped cell in VASP (32 atoms): 786 s on 16 vCPUs (AMD EPYC).", "HSE06 bands of the undoped cell with carriers in a uniform background in VASP (32 atoms): 771 s on 16 vCPUs (AMD EPYC)."]}